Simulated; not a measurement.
{"formula": "PbTcO4Br", "space_group": "C2/m", "property": "electric field gradients and quadrupole couplings", "method": {"name": "r²SCAN+rVV10", "program": "dft", "known_error": "In our tests on 74 crystals, 83 quadrupole couplings of various elements lay typically 10% from the measured ones, and within 25% four times in five, though small ones can be far off."}, "notes": ["The gradients are for atoms at rest. Vzz is the tensor's principal value of largest size. A coupling is the size of eQVzz/h, for the isotope's tabulated quadrupole moment Q (Stone, IAEA, INDC(NDS)-0833, 2021). A site's number counts its element's sites in the structure's order.", "Spin–orbit coupling is left out, which can move the gradients at and beside Pb. In our tests it moved some heavy elements' by next to nothing, and Bi's in Bi₂Se₃ by over half.", "We haven't compared a gradient at Pb with measurement, so the known error doesn't cover it.", "The remaining notes are on the crystal's structure and ground state.", "The gap in r²SCAN+rVV10 is typically 20 to 30% too narrow, by our tests."], "caution": "Some of these results are doubtful; see the notes after them.", "structure": {"cell": {"a": 10.79, "b": 7.715, "c": 7.261, "beta": 104.55}, "sites": [["Pb", "4i", 0.2057, 0, 0.1272], ["Tc", "4i", 0.3657, 0, 0.7338], ["O", "4i", 0.28, 0, 0.5018], ["O", "4i", 0.4755, 0, 0.2562], ["O", "8j", 0.1714, 0.3216, 0.1461], ["Br", "4i", 0.0273, 0, 0.7515]], "relaxed_in": "r²SCAN+rVV10", "starting_structure": "a calculated one from the Alexandria database"}, "values": {"sites": {"Pb": {"Vzz_1e21_V_per_m2": 17.4, "asymmetry": 0.96}, "Tc": {"Vzz_1e21_V_per_m2": 2.53, "asymmetry": 0.83, "isotope": "99Tc", "quadrupole_coupling_size_MHz": 7.9, "highest_NQR_line_MHz": 1.24}, "O1": {"Vzz_1e21_V_per_m2": 4.0, "asymmetry": 0.57, "isotope": "17O", "quadrupole_coupling_size_MHz": 2.48, "highest_NQR_line_MHz": 0.703}, "O2": {"Vzz_1e21_V_per_m2": 3.24, "asymmetry": 0.51, "isotope": "17O", "quadrupole_coupling_size_MHz": 2.01, "highest_NQR_line_MHz": 0.575}, "O3": {"Vzz_1e21_V_per_m2": 4.55, "asymmetry": 0.61, "isotope": "17O", "quadrupole_coupling_size_MHz": 2.82, "highest_NQR_line_MHz": 0.794}, "Br": {"Vzz_1e21_V_per_m2": -14.4, "asymmetry": 0.67, "Vzz_axis": "along b", "isotope": "79Br", "quadrupole_coupling_size_MHz": 108, "highest_NQR_line_MHz": 57.7}}}, "ground_state": {"method": "r²SCAN+rVV10", "program": "dft", "energy_above_hull_meV_per_atom": 30, "magnetic_order": "none"}, "notes_on_the_results": {"notes": ["By Löwdin's projections, Br's p orbital along the axis of Vzz holds 1.93 electrons, and the two across it 1.74 each on average. These counts move charge from anions to cations, so they compare only between sites with like neighbours, and to about 0.03 electron. In our tests an imbalance of under 0.2 electron followed the gradient poorly.", "Where the asymmetry is near 1, Vzz's sign and axis say little."]}, "run_times": {"this_property": ["r²SCAN+rVV10 single point with electric field gradients (14 atoms, 144 k-points): 17 s on 16 vCPUs (Intel Xeon).", "r²SCAN+rVV10 single point (14 atoms, 144 k-points): 19 s on 16 vCPUs (Intel Xeon).", "Together these used 9.6 vCPU-minutes."]}}